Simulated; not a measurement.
{"subject": "Segregation of Cl in place of Al to the coincidence interface of RuAl(110) with N-terminated TiN(111)", "series": ["Guests in place of Al at the coincidence interface of RuAl(110) with N-terminated TiN(111), in which the guest changes", "Cl in place of Al at the interfaces of RuAl (CsCl type), in which the other material or the faces that meet changes"], "method": "Plane-wave PAW r²SCAN, at a cutoff of 510 eV, with no spin–orbit coupling, zero-point energy or entropy. The periodic cell has 303 sites and one guest for every 1.64 nm² of the interface, 8.9 Å from its images. Its size is fixed, and its second interface, whose atoms are held, is 12.1 Å away across the RuAl. The learned potential PET-MAD proposed forms at the interface from 103 starts. r²SCAN relaxed 9 of those forms, mostly the likeliest to be lowest. The perfect crystal, in a cell of 128 sites, was searched likewise. Throughout, the perfect crystal included, the guest replaces one Al atom. It may prefer another sort of site, which isn't compared here. A guest beside a vacancy wasn't tried, and a large one may lie lower there. Nor was it tried on the sites of the TiN or inside that, where it may lie lower. Relaxations ran to 0.015 eV/Å, looser than the program's default, on 3 k-points with a Gaussian smearing of 0.25 eV. Each energy is a single point on 18 k-points, at a smearing of 0.15 eV, with a search for lower electronic states, extrapolated to no smearing. In those the program solves a few k-points and interpolates to the rest, which isn't its default, and the search's trials take a coarser mesh. The other cells' meshes are about as dense. The other methods are such single points on r²SCAN's lowest structures, scaled to their own volume of RuAl: PBEsol (480 eV, lengths × 0.9975) and RPBE (480 eV, lengths × 1.0131). Neighbours are an element's atoms up to 1.25 times as far as its nearest. A segregation energy is a form's energy less that of the guest's lowest form in the perfect crystal, so a negative one means that the interface binds it. Whether the guest would dissolve or precipitate isn't tested.", "known_errors": "In our tests on 6 cases at interfaces, twice the area moved the lowest segregation energy by 0.04 eV on average (8% of the mean size, and at most 0.11 eV), and the change in the work of separation by 0.07 eV on average (8% of the mean size, and at most 0.18 eV). Harder searches on other potentials found a form over 0.05 eV lower, in the bulk or at the interface, in none of 20 random cases, and on the faces in 4 of 20. None of those tests had a compound wire or SiO2. ", "lab_check": "Too few measurements could be compared to pass or fail our segregation energies at interfaces. Against the only one, a loosely measured enthalpy at Al's interface with Al₂O₃, r²SCAN bound the guest too weakly, by 57% of the measured size.", "clean_interface": {"method": "r²SCAN", "surface_cells_of_wire_and_partner": [13, 21], "angle_between_their_shortest_lattice_vectors_deg": 11.3, "wire_strain_percent": 0, "partner_principal_strains_percent": [1.7, -1.2], "wire_thickness_A": 12.1, "partner_thickness_A": 8.9, "wire_atoms_in_a_full_layer": 26, "wire_atoms_added_at_the_interface": 0, "wires_outer_layers": [{"atoms": 26, "spacing_from_the_partners_first_layer_A": 1.68}], "pairs_across_the_interface": {"Al-N": {"shortest_A": 1.88, "within_2.3_A": {"pairs_per_nm2": 9.2, "mean_A": 2.01}}, "Al-Ti": {"shortest_A": 2.77, "within_3.37_A": {"pairs_per_nm2": 12.8, "mean_A": 3.13}}, "Ru-N": {"shortest_A": 1.94, "within_2.6_A": {"pairs_per_nm2": 14.1, "mean_A": 2.15}}, "Ru-Ti": {"shortest_A": 2.65, "within_3.67_A": {"pairs_per_nm2": 20.2, "mean_A": 3.22}}}, "work_of_separation_J_m2": 2.64, "work_of_parting_one_layer_within_the_wire_J_m2": 4.56, "found_by": "learned potentials' searches over translations and the number of the wire's formula units, with the lowest forms relaxed in r²SCAN. The orientation and termination were chosen, and the interface was kept sharp."}, "in_the_perfect_crystal": [{"form": "in place of Al", "r²SCAN": {"site_without_the_guest": {"neighbours": "8 Ru at a mean 2.58 Å and 6 Al at a mean 2.98 Å", "Voronoi_volume_A3": 13.3}, "guest_to_neighbours_A": {"Ru": [2.41, 2.41, 2.41, 2.42, 2.58, 2.59, 2.6, 2.6], "Al": [3.1, 3.1, 3.1, 3.11, 3.11, 3.11]}, "guest_Voronoi_volume_A3": 12.6, "largest_move_of_the_host_A": 0.17, "guest_Bader_charge_e": -0.54}}], "at_the_interface": [{"form": "in place of Al, 0.9 Å from the plane", "such_places_per_nm2": 0.61, "r²SCAN": {"site_without_the_guest": {"neighbours": "1 N at a mean 1.99 Å and 6 Ru at a mean 2.54 Å", "Voronoi_volume_A3": 11.9}, "guest_off_that_site_A": 0.43, "guest_to_neighbours_A": {"Ru": [2.23, 2.23, 2.31, 2.33], "N": [2.49, 2.85], "Al": [2.66, 3.0, 3.04, 3.18]}, "guest_Voronoi_volume_A3": 12.3, "largest_move_of_the_host_A": 0.23, "guest_Bader_charge_e": -0.53, "segregation_energy_eV": -1.31}}, {"form": "in place of Al, 1.2 Å from the plane", "such_places_per_nm2": 0.61, "r²SCAN": {"site_without_the_guest": {"neighbours": "2 N at a mean 2.12 Å, 6 Ru at a mean 2.61 Å and 3 Ti at a mean 3.29 Å", "Voronoi_volume_A3": 12.4}, "guest_off_that_site_A": 0.61, "guest_to_neighbours_A": {"Ru": [2.27, 2.28, 2.35, 2.37], "N": [2.6, 2.76], "Al": [2.64, 3.12, 3.12, 3.14]}, "guest_Voronoi_volume_A3": 13.0, "largest_move_of_the_host_A": 0.2, "guest_Bader_charge_e": -0.53, "segregation_energy_eV": -1.18}}, {"form": "in place of Al, 1.2 Å from the plane (the tightest site)", "such_places_per_nm2": 0.61, "r²SCAN": {"site_without_the_guest": {"neighbours": "3 N at a mean 2.30 Å, 6 Ru at a mean 2.60 Å, 1 Ti at a mean 2.77 Å and 4 Al at a mean 2.99 Å", "Voronoi_volume_A3": 11.9}, "guest_off_that_site_A": 0.6, "guest_to_neighbours_A": {"Ru": [2.22, 2.23, 2.33, 2.34], "N": [2.56, 2.85, 2.91], "Al": [2.64, 3.03, 3.08, 3.08]}, "guest_Voronoi_volume_A3": 12.4, "largest_move_of_the_host_A": 0.22, "guest_Bader_charge_e": -0.53, "segregation_energy_eV": -1.17}}, {"form": "in place of Al, 0.8 Å from the plane", "such_places_per_nm2": 0.61, "r²SCAN": {"site_without_the_guest": {"neighbours": "1 N at a mean 2.04 Å and 6 Ru at a mean 2.55 Å", "Voronoi_volume_A3": 12.0}, "guest_off_that_site_A": 0.46, "guest_to_neighbours_A": {"Ru": [2.22, 2.22, 2.29, 2.36], "N": [2.54, 2.84, 2.98], "Al": [2.64, 3.03, 3.06, 3.11]}, "guest_Voronoi_volume_A3": 12.3, "largest_move_of_the_host_A": 0.22, "guest_Bader_charge_e": -0.52, "segregation_energy_eV": -1.11}}, {"form": "in place of Al, 0.9 Å from the plane", "such_places_per_nm2": 0.61, "r²SCAN": {"site_without_the_guest": {"neighbours": "1 N at a mean 1.96 Å and 6 Ru at a mean 2.54 Å", "Voronoi_volume_A3": 12.1}, "guest_off_that_site_A": 0.42, "guest_to_neighbours_A": {"Ru": [2.24, 2.27, 2.31, 2.44, 2.72], "N": [2.53, 2.85, 3.07], "Al": [2.73, 3.04, 3.06, 3.12]}, "guest_Voronoi_volume_A3": 12.4, "largest_move_of_the_host_A": 0.2, "guest_Bader_charge_e": -0.49, "segregation_energy_eV": -1.07}}, {"form": "in place of Al, 0.8 Å from the plane", "such_places_per_nm2": 0.61, "r²SCAN": {"site_without_the_guest": {"neighbours": "2 N at a mean 2.21 Å and 6 Ru at a mean 2.59 Å", "Voronoi_volume_A3": 12.1}, "guest_off_that_site_A": 0.49, "guest_to_neighbours_A": {"Ru": [2.22, 2.26, 2.27, 2.34], "Al": [2.66, 3.03, 3.07, 3.07], "N": [2.68, 2.68, 2.88]}, "guest_Voronoi_volume_A3": 12.5, "largest_move_of_the_host_A": 0.21, "guest_Bader_charge_e": -0.49, "segregation_energy_eV": -1.05}}, {"form": "in place of Al, 2.9 Å from the plane (the roomiest site)", "such_places_per_nm2": 0.61, "r²SCAN": {"site_without_the_guest": {"neighbours": "8 Ru at a mean 2.61 Å and 6 Al at a mean 2.97 Å", "Voronoi_volume_A3": 13.5}, "guest_off_that_site_A": 0.49, "guest_to_neighbours_A": {"Ru": [2.27, 2.27, 2.32, 2.32], "Al": [2.66, 3.06, 3.08, 3.09, 3.24, 3.32]}, "guest_Voronoi_volume_A3": 13.6, "largest_move_of_the_host_A": 0.31, "guest_Bader_charge_e": -0.56, "segregation_energy_eV": -0.36}}], "lowest_form": {"segregation_energy_eV": {"r²SCAN": -1.31, "PBEsol": -1.09, "RPBE": -1.3}, "agreement": "The methods agree on the sign. In r²SCAN, PBEsol and RPBE the interface binds the guest. They span 0.22 eV, or 17% of the largest."}, "cohesion": {"method": "The cell is parted between its two materials by 13 Å of vacuum, with a dipole correction, and relaxed. The change in the work of separation is the guest's energy on the faces less that in its lowest form at the interface (Rice and Wang's measure), so a positive one strengthens it and a negative one embrittles it. This is ideal brittle parting, with no plasticity, and it matters only as far as the guest gathers there. r²SCAN relaxed 3 forms on the faces, all but one from the potential. The two materials stay joined at the cell's second interface.", "lab_check": "This sort missed its lab check, of the sign of a guest's effect on adhesion. With the guest in the lowest form that counted on either face, r²SCAN (in some cases r²SCAN+rVV10) had the right sign in 12 of 13 cases where it lowers a measured adhesion, and in 6 of 11 where it raises one (3 of 11 before we found values on oxides' faces unsound, and stopped counting them). With the guest kept on the wire's face those were 9 of 13 and 9 of 11. Most of the measurements are loose, and a bare face can be far more reactive than a real one.", "doubts": ["Some of these results are doubtful; see the notes after them."], "with_the_guest_on_the_face_of_the_wire": {"form": "1.5 Å beyond the outermost plane of the face of RuAl, with one Al site left empty 1.8 Å away", "r²SCAN": {"site_without_the_guest": {"neighbours": "6 Ru at a mean 2.58 Å and 4 Al at a mean 2.97 Å"}, "guest_off_that_site_A": 1.84, "guest_to_neighbours_A": {"Ru": [2.37, 2.37]}, "largest_move_of_the_host_A": 0.21, "guest_Bader_charge_e": -0.52, "change_in_work_function_eV": 0.04, "segregation_energy_eV": -3.74}, "change_in_work_of_separation_eV_per_guest": {"r²SCAN": -2.42, "PBEsol": -2.06, "RPBE": -2.41}, "at_this_coverage": {"r²SCAN": {"J_m2": -0.24, "percent_of_the_clean_work": -9.0}}, "agreement": "The methods agree on the sign. In r²SCAN, PBEsol and RPBE it lowers the work of separation of the interface. They span 0.36 eV, or 15% of the largest."}, "with_the_guest_on_the_face_of_the_other_material": {"form": "on an atom of Ti that has come out through the N layer of the face of TiN, with one Al site left empty on the other face", "r²SCAN": {"site_without_the_guest": {"neighbours": "6 Ru at a mean 2.58 Å and 4 Al at a mean 2.97 Å"}, "guest_to_neighbours_A": {"Ti": [2.2]}, "largest_move_of_the_host_A": 1.59, "guest_Bader_charge_e": -0.56, "change_in_work_function_eV": 0.07, "segregation_energy_eV": -3.13}, "change_in_work_of_separation_eV_per_guest": {"r²SCAN": -1.82, "PBEsol": -0.8, "RPBE": -1.98}, "at_this_coverage": {"r²SCAN": {"J_m2": -0.18, "percent_of_the_clean_work": -6.8}}, "agreement": "The methods agree on the sign. In r²SCAN, PBEsol and RPBE it lowers the work of this parting, which isn't the easiest. They span 1.18 eV, or 60% of the largest."}, "notes_on_the_results": {"doubts": ["In r²SCAN, on the faces, the cell without the guest is magnetic, which may be an artefact.", "In r²SCAN, on the faces, the final single point has forces of up to 0.27 eV/Å, so the form may lie somewhat lower."]}}, "structure": {"about": "The lowest form at the interface, relaxed in r²SCAN, in Å, from the guest outwards. The interface is normal to z.", "cell": [[-2.983, 8.436, 0.0], [-17.896, -4.218, 0.0], [0.043, -0.632, 20.997]], "atoms": "Cl 0.00 0.00 0.00; Ru -1.52 -0.35 -1.59; Ru 1.44 -0.36 -1.67; Ru 1.43 1.79 0.31; Ru -1.48 1.73 0.49; N -1.16 0.33 2.18; Al -0.04 1.93 -1.83; N 1.99 -0.37 2.02; Ru 1.43 -2.42 0.58; Ru -1.52 -2.46 0.48; Al 2.97 -0.27 0.33; Al -0.03 -2.48 -1.76; Ti 0.29 -0.82 3.06; Al -3.12 -0.31 0.54; N -0.08 -2.55 1.95; N 1.00 2.56 2.13; Ti -0.70 1.97 3.09; Al -0.05 -0.28 -3.81; Al 2.93 1.82 -1.79; Al -3.01 1.82 -1.68; Al -0.03 3.90 0.41; N -3.00 -1.86 1.92; Ti 2.29 1.38 3.12; Al 2.98 -2.41 -1.72; N -2.07 3.09 2.01; Ti -2.70 -0.26 3.25; Al -3.04 -2.42 -1.74; Ru -1.54 1.82 -3.80; Ru 1.46 1.82 -3.83; N 0.62 0.80 4.38; Ru -1.51 3.93 -1.63; Ru 1.45 3.97 -1.66; Al 0.03 -4.56 0.38; N -4.01 0.74 2.14; Ru 1.47 -2.38 -3.80; Ti -1.69 -3.10 3.14; Ru -4.45 -0.31 -1.61; Ru -1.54 -2.38 -3.81; Ru 4.36 1.84 0.32; Ti 3.33 -1.48 3.05; Ru 4.44 -0.29 -1.68; N 2.97 -3.23 1.94; N -1.35 -1.44 4.38; Al 2.97 -0.28 -3.83; Ru -4.47 1.85 0.46; Al -3.03 -0.29 -3.79; Al 2.92 3.91 0.31; N 3.96 1.87 2.22; Ru 4.38 -2.33 0.56; Ti 1.26 -3.70 3.14; Ru -1.51 -4.50 -1.67; N 1.62 -2.02 4.34; Ru -4.52 -2.47 0.56; N -2.37 1.41 4.44; Ti 1.29 4.15 3.20; Al -2.95 -4.52 0.33; N 4.98 -0.91 2.05; Ti -3.73 2.51 3.11; Al -0.03 3.94 -3.80; Ti -1.04 0.22 5.59; N -2.07 -4.91 2.03; N -0.37 3.63 4.40; N 3.61 0.17 4.42; Ti 1.96 -0.37 5.55; Al 5.90 -0.25 0.38; N 3.07 4.68 2.04; N 2.63 3.00 4.44; Al -5.99 -0.29 0.31; Ru 1.44 -0.28 -5.91; N -0.36 -4.24 4.37; Ru -1.53 -0.28 -5.91; Ru 4.45 1.82 -3.83; Ti -0.06 -2.54 5.60; Ru -4.49 1.83 -3.79; Ru 4.44 3.94 -1.67; Ti -4.66 -2.51 3.21; Ti 0.95 2.47 5.61; Al -0.04 1.83 -5.94; Al 2.96 3.93 -3.80; Ti 5.30 0.77 3.15; Al -3.00 3.94 -3.80; N -4.36 -0.84 4.45; Ru 4.46 -2.39 -3.81; Ru -4.51 -2.40 -3.81; Al -0.04 -2.40 -5.91; Ti 4.30 3.53 3.20; Al -5.95 1.81 -1.73; N -6.01 -1.38 1.93; Al 5.96 1.82 -1.76; Ti -5.69 0.31 3.21; Ru -4.49 -4.51 -1.66; N -3.33 -3.64 4.39; Al 5.93 -2.38 -1.71; Al -3.02 -4.50 -3.80; Al -5.99 -2.41 -1.73; Ti -3.03 -1.95 5.64; Ti -2.01 3.08 5.61; N -5.03 -4.15 2.04; N 0.29 -0.89 6.79; Al 2.94 1.82 -5.94; N 4.63 -2.60 4.38; Al -3.01 1.83 -5.93; Ti -4.03 0.84 5.66; Al 2.96 -2.39 -5.92; Al 5.96 -0.28 -3.78; Al -5.96 -0.29 -3.78; Al -3.04 -2.40 -5.93; Ti 2.96 -3.15 5.62; N -0.69 1.94 6.80; Al 5.94 3.94 0.34; Ti 3.95 1.87 5.68; Ti -3.72 -5.33 3.13; N -5.33 1.98 4.44; Ru -1.51 3.93 -5.89; Ru 1.47 3.93 -5.91; N 2.29 1.33 6.80; Ti 6.31 -2.08 3.10; N -2.68 -0.30 6.85; Ru 4.45 -0.28 -5.90; N 6.96 1.21 2.22; Ru -4.51 -0.29 -5.91; N -7.00 1.38 2.23; Al -5.94 -4.56 0.36; N 5.98 3.99 2.23; Ti 4.96 -0.97 5.61; Ru -1.54 -4.50 -5.88; N 5.62 2.37 4.49; Ru 7.38 1.79 0.37; Ti -2.01 -4.76 5.61; Ru 7.45 -0.28 -1.62; Ru -7.42 1.78 0.37; Ru -7.45 -0.30 -1.70; N -1.67 -3.08 6.82; N 3.28 -1.46 6.80; Ru 7.37 -2.38 0.46; Ru -7.42 -2.44 0.44; N 1.30 -3.69 6.80; Ti 2.96 4.67 5.64; N 6.61 -0.42 4.48; Al -0.09 -0.28 -8.00; Ti 0.62 0.76 8.01; Al 5.94 3.93 -3.80; N 1.29 4.12 6.85; N -3.67 2.54 6.83; N 4.63 5.22 4.44; N -6.31 -3.01 4.44; Ti -5.98 -1.37 5.66; N 7.95 -1.42 2.14; Ti -1.35 -1.42 8.13; Ru 4.45 3.93 -5.92; Al -6.01 -4.51 -3.79; Ru 1.43 1.82 -8.09; Ru -1.52 1.85 -8.08; Ti -2.32 1.38 8.03; Al 2.92 -0.29 -7.95; Ti 1.62 -2.02 8.07; Ti -7.64 -1.90 3.16; Ti 7.29 2.93 3.21; Ru -1.56 -2.38 -8.01; Ru 1.44 -2.40 -8.05; Al -3.03 -0.27 -7.99; Ru 7.45 1.82 -3.81; Ru 7.44 3.93 -1.67; Al 5.95 1.82 -5.92; N -7.32 -0.23 4.47; Ru -7.47 1.83 -3.83; Ti -4.98 -4.15 5.65; Al -5.99 1.82 -5.92; N -4.65 -2.48 6.86; Ru 7.43 -2.39 -3.81; Ru -4.52 -4.51 -5.92; N 5.30 0.74 6.87; Ru -7.48 -2.40 -3.81; Al 5.95 -2.40 -5.94; Al -5.99 -2.40 -5.93; Ti -6.67 -4.69 3.26; N 4.29 3.50 6.91; Ti 3.61 0.14 8.14; Al 0.01 3.94 -7.99; Ru -7.50 -4.53 -1.63; Ti 8.29 0.15 3.28; N -5.66 0.33 6.90; Al -8.93 -0.34 0.31; Al 8.95 -0.32 0.53; Ti -0.34 3.59 8.23; N -7.98 -3.61 2.11; Ti 6.26 5.75 3.06; N -5.32 -5.85 4.46; Ti 6.94 1.27 5.73; Ti 2.60 2.99 8.19; Ti -6.99 1.46 5.68; Ti 5.96 4.05 5.68; Ti -4.34 -0.81 8.09; Ti -0.30 -4.24 8.19; N -1.00 0.30 9.17; Ti -8.69 0.92 3.09; N 1.95 -0.31 9.07; N -9.00 -0.81 2.15; Al -8.95 1.81 -1.80; Al 8.97 1.82 -1.71; Al -3.05 3.94 -7.91; Al 8.88 -2.40 -1.72; Ru 4.43 1.82 -8.04; Ru -4.52 1.82 -8.04; Al 2.97 3.92 -8.01; N -3.66 -5.29 6.86; N 0.00 -2.50 9.13; Ti -3.31 -3.62 8.10; N 0.96 2.32 9.15; Ru 4.45 -2.39 -8.05; Ru 7.45 -0.29 -5.90; N 6.28 -2.09 6.85; Ru -7.48 -0.29 -5.89; Ru -4.54 -2.38 -8.10; Ru 7.52 6.03 0.31; Al -3.06 -4.51 -7.98; Ti 4.60 -2.62 8.09; Al 8.93 -0.29 -3.78; Al -8.97 -0.28 -3.80; N -1.98 3.01 9.07; N 8.61 1.80 4.50; Ti 7.95 -1.56 5.67; Ti -5.27 2.01 8.16; Al 5.96 -0.29 -7.94; N 7.61 4.61 4.49; Al -5.97 -0.28 -7.98; N 2.92 -3.09 9.06; N -2.98 -1.93 9.36; N -3.96 0.84 9.25; Ru 1.49 -0.25 -10.07; N 3.94 1.82 9.24; Ti 5.59 2.39 8.26; Ru 7.43 3.93 -5.91; Ru -1.59 -0.24 -10.15; Al -0.09 -2.33 -10.02; Ru 7.42 6.04 -3.82; Al 5.94 6.04 -5.94; N 4.95 -0.96 9.06; N -1.99 -4.70 9.07; Ti -7.95 -3.53 5.70; Al -0.08 1.87 -10.25; N -9.99 2.12 2.22; N -7.64 -1.87 6.90; N 7.28 2.93 6.94; Ti 6.62 -0.47 8.16; Ru -7.48 -4.51 -5.93; Ti -8.93 -0.76 5.68; N 9.60 -1.03 4.49; N -6.64 -4.71 6.89; Ti 4.63 5.20 8.08; Al 2.98 1.80 -10.09; Ti -6.30 -3.03 8.07; Al -3.08 1.87 -10.07; Al 5.93 3.92 -8.01; Al -3.02 -2.38 -10.02; N 2.85 4.67 9.24; Al 2.94 -2.41 -10.05; N 8.29 0.10 6.90; Al 8.94 1.82 -5.92; Ru -1.63 3.94 -10.02; Ti -7.30 -0.21 8.12; Al -8.99 1.82 -5.93; N 6.29 5.72 6.89; Ru 4.50 -0.30 -10.03; Ru 1.51 3.92 -10.17; Al -6.00 -4.51 -8.05; Ti -6.99 -6.38 5.68; N -8.63 0.94 6.91; Ru 7.46 1.84 -8.03; Ru -1.58 -4.45 -10.08; Ru -7.51 1.79 -8.05; N -6.00 -1.45 9.36; N -5.01 -4.05 9.18; Ru -4.52 -0.21 -10.27; Ru -7.46 -2.37 -8.07; Ru 7.46 -2.43 -8.08; Ti -5.26 -5.82 8.20; N -6.93 1.56 9.27; N 6.98 1.27 9.31; Al 5.97 1.78 -9.99; N 5.95 4.15 9.36; Al -6.03 1.86 -10.03; Ru 4.52 3.85 -10.26; Al 5.96 -2.37 -10.03; Ti 8.59 1.76 8.14; Al 8.96 -0.29 -8.01; Al -8.99 -0.29 -7.99; Ru -4.52 -4.54 -10.18; Al -5.96 -2.39 -10.18; Ti 7.65 4.61 8.15; N 7.93 -1.64 9.15; Ru 7.43 -0.28 -10.07; Ru 7.43 6.01 -8.10; Ti 9.61 -1.06 8.20; Ru -7.51 -0.21 -10.22; N -7.97 -3.57 9.27; N -8.89 -0.74 9.27; Al 5.93 6.08 -10.13; N -6.92 -6.42 9.25; Ru 7.49 3.85 -10.32; Ru -7.52 -4.48 -10.18; Al 8.98 1.79 -10.04; Al -9.04 1.87 -10.10"}, "run_times": ["relaxations with the learned potential PET-MAD, which propose the guest's sites, 3 runs (128 to 303 atoms): 68 to 742 s each on 16 vCPUs (AMD EPYC).", "r²SCAN relaxation, 2 runs (128 atoms): 128 to 619 s each on 8 vCPUs (AMD EPYC).", "r²SCAN single point, with a search for lower electronic states, in the DFT code, 10 runs (128 to 303 atoms): 37 to 233 s each on one H200.", "r²SCAN single point, with a search for lower electronic states, in the DFT code (128 atoms): 321 s on 16 vCPUs (AMD EPYC).", "PBEsol stresses of the perfect crystal, for its lattice, in the DFT code (2 atoms): 5 s on 16 vCPUs (AMD EPYC).", "PBEsol single point, with a search for lower electronic states, in the DFT code (128 atoms): 121 s on 16 vCPUs (AMD EPYC).", "PBEsol single point, with a search for lower electronic states, in the DFT code, 5 runs (128 to 303 atoms): 22 to 68 s each on one H200.", "RPBE stresses of the perfect crystal, for its lattice, in the DFT code (2 atoms): 5 s on 16 vCPUs (AMD EPYC).", "RPBE single point, with a search for lower electronic states, in the DFT code (128 atoms): 195 s on 16 vCPUs (AMD EPYC).", "RPBE single point, with a search for lower electronic states, in the DFT code, 2 runs (128 to 303 atoms): 24 to 102 s each on one H100.", "r²SCAN relaxation, 11 runs (303 atoms): 324 to 972 s each on 16 vCPUs (AMD EPYC, Intel Xeon).", "r²SCAN single point, with a search for lower electronic states, in the DFT code, 2 runs (303 atoms): 1,248 to 14,395 s each on 32 vCPUs (AMD EPYC, Intel Xeon).", "RPBE single point, with a search for lower electronic states, in the DFT code, 4 runs (303 atoms): 34 to 77 s each on one H200.", "r²SCAN relaxation, 4 runs (303 atoms): 23 to 37 s each on one H200.", "r²SCAN relaxation (303 atoms): 30 s on one H100.", "r²SCAN relaxation (303 atoms): 484 s on 32 vCPUs (AMD EPYC).", "PBEsol single point, with a search for lower electronic states, in the DFT code (303 atoms): 82 s on one H100."]}